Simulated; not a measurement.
{"material": "amorphous SiO₂/largely crystalline HfO₂ with an oxide layer of 75% Ta and 25% Ce", "family": "dipole layers between amorphous silica and largely crystalline hafnia", "design": {"dopant": "Ce", "codopant": "Ta", "share": 75}, "added_cations_1e14_per_cm2": {"Ce": 1.81, "Ta": 5.44}, "method": "Learned potentials made this structure. NEP89 quenched the two films, and PET-MAD relaxed them, and then, with every mass set to 25 u, melted the middle of the stack at 5000 K, held it at 3200 K for 4.5 ps, cooled it to 1400 K in 9 ps and then to 100 K, and relaxed it. r²SCAN at 500 eV (PAW, Γ point, dipole correction) then relaxed it for up to 12 steps, towards 0.12 eV/Å. Atoms tagged 0 stayed where the potentials put them, and those tagged 2 moved as one body. The undoped stacks' and crystalline oxides' values were calculated beforehand in the DFT code, with the same PAW files. A threshold shift is the vacuum step of a blank, which is the same stack with a layer of HfO₂, less this stack's.", "check_against_measurements": "This method missed its check: for six elements, differences between mean shifts were 0.32 V off, where 0.25 was allowed and predicting no change gives 0.44. That supports a large change's direction, and not its size. The other quantities are unchecked. No measured shift was compared for Ce.", "limits": "There is no silicon channel, gate metal or fixed charge, and the layer was put at the interface by hand. The potentials have no explicit long-range electrostatics. PET-MAD's energies favour large dipoles more than r²SCAN's do, so it probably exaggerates differences between layers. The slab's free faces can set its gap. The melt's height is fixed by an assumed volume for each oxide, which the added thickness mostly repeats.", "note": "This is one small glass. Its step scatters from glass to glass by 0.6 to 1.2 V, depending on the layer, so only the mean of many is a prediction. A state's shares are as the DFT code divides it among the atoms, and another division would give other shares.", "zero_of_the_shifts": "The blank only adds HfO₂ to HfO₂, which should shift nothing, yet its vacuum step lies 0.26 ± 0.05 V from that of the stack with no layer, for an unknown cause. So the zero of these shifts is unsure by about that much, and those from the blank were mostly more negative than the measured ones.", "threshold_shift_of_all_cells_V": {"mean": -0.377, "standard_error": 0.063, "cells": 125, "mean_from_the_stack_with_no_layer": -0.113}, "r2SCAN": {"vacuum_step_hafnia_less_silica_eV": -2.365, "slab_gap_eV": 1.533, "highest_filled_state_shares": {"O": 0.95, "Si": 0.03, "Hf": 0.0, "Ta": 0.02, "Ce": 0.0}, "lowest_empty_state_shares": {"O": 0.04, "Si": 0.0, "Hf": 0.0, "Ta": 0.0, "Ce": 0.96}, "threshold_shift_V": 0.845, "largest_force_left_eV_per_angstrom": 0.069, "dopants": {"Ce": {"effective_coordination_number": 5.6, "oxygen_bond_angstrom": 2.262, "share_of_its_oxygens_on_Si": 0.23, "share_of_its_oxygens_on_Hf": 0.77}, "Ta": {"effective_coordination_number": 5.03, "oxygen_bond_angstrom": 1.941, "share_of_its_oxygens_on_Si": 0.41, "share_of_its_oxygens_on_Hf": 0.41}}, "Si_O_Si_bridges": 40, "oxygens_on_one_Si": 16, "O_O_bonds": 0}, "structure_from_the_learned_potentials": {"cell_angstrom": [10.5, 10.5, 30.0], "elements": "O Si O Si O O O Si O O Si Si O O Si Si O Si O Si O O O O O O Si O O Si Si O Si O O O O O O O O O Si O Si Si Si Si O O O O O O O O Si Si O O O O Si Si O O Si O O O O Si O O Hf O Hf O O O O O O O Hf Hf O Hf O O O O O O O O O O O Hf O Hf O O O Hf Hf O Hf O Hf O O O O Hf O O O O O Hf Hf Hf O Hf O Hf O O O O O Hf Hf O Hf Hf Hf O Hf O Hf O O O O O O Ta O O Ta O Ta O Ce O Ce O O O O Ta O O Ta O Ta O O", "tags": "100110101110011100010110001110011100100000011001011110001000101100111110121121111111111222122111222222212111222122212121222111112221211222211122111111111111111111111111111", "positions_angstrom": [[5.151, 1.016, 12.096], [8.084, 5.656, 6.684], [2.458, 1.23, 7.881], [1.129, 1.41, 12.164], [4.016, 6.041, 9.984], [4.621, 7.228, 5.59], [2.428, 3.123, 9.915], [8.967, 0.831, 7.269], [8.474, 0.58, 12.759], [5.641, 8.099, 10.475], [2.992, 3.456, 11.39], [7.81, 8.662, 6.886], [7.625, 8.585, 8.519], [9.05, 5.128, 10.855], [3.074, 6.316, 11.29], [6.55, 9.131, 9.631], [8.011, 5.58, 8.313], [2.859, 3.557, 5.852], [8.404, 7.239, 6.358], [4.159, 1.724, 17.35], [5.014, 1.647, 7.327], [5.291, 0.538, 17.357], [0.893, 0.398, 13.447], [6.356, 9.006, 6.254], [0.539, 3.223, 8.049], [4.599, 8.04, 8.053], [5.713, 2.351, 11.366], [7.008, 2.992, 12.076], [4.02, 7.096, 12.329], [5.016, 5.669, 6.004], [3.93, 6.607, 8.479], [7.309, 9.987, 10.774], [1.232, 7.392, 9.299], [2.503, 4.917, 11.863], [9.648, 1.973, 6.32], [4.716, 5.544, 7.582], [1.09, 0.806, 10.636], [10.43, 6.488, 9.037], [6.643, 5.344, 5.92], [5.637, 10.237, 8.843], [2.336, 6.854, 8.237], [2.965, 3.714, 7.463], [6.07, 1.26, 8.474], [10.404, 2.419, 12.587], [5.497, 7.715, 12.059], [10.417, 3.417, 6.53], [4.815, 8.59, 6.524], [5.109, 0.022, 13.379], [9.85, 0.458, 8.563], [10.377, 1.79, 15.794], [8.388, 7.353, 10.474], [2.494, 2.248, 12.331], [1.808, 7.199, 10.808], [3.967, 4.629, 5.257], [7.546, 1.38, 7.827], [0.984, 8.976, 9.129], [8.482, 9.774, 11.842], [3.644, 0.997, 6.739], [3.87, 9.921, 6.308], [9.304, 4.615, 6.3], [4.587, 3.494, 11.445], [1.226, 3.705, 5.548], [8.939, 6.11, 9.56], [7.411, 3.697, 13.447], [8.76, 9.914, 6.481], [3.258, 1.998, 5.492], [0.184, 10.238, 9.768], [6.217, 4.037, 14.498], [6.022, 2.152, 9.8], [8.298, 2.704, 14.409], [9.819, 9.614, 10.968], [2.073, 2.758, 8.415], [3.035, 1.376, 16.266], [3.275, 9.031, 22.922], [10.247, 5.943, 17.353], [9.736, 7.458, 18.885], [1.522, 7.917, 23.207], [3.35, 4.884, 19.088], [6.062, 8.69, 16.653], [3.607, 9.994, 19.45], [8.497, 8.54, 12.925], [1.256, 8.704, 14.864], [5.017, 7.622, 21.112], [1.479, 10.335, 20.77], [6.884, 10.36, 16.155], [3.511, 6.399, 20.606], [8.721, 4.524, 17.339], [10.273, 0.004, 24.31], [8.522, 4.102, 24.736], [5.021, 4.101, 24.743], [1.553, 7.226, 20.829], [8.524, 1.296, 24.685], [1.525, 9.356, 24.734], [5.006, 2.191, 21.019], [6.427, 10.076, 19.559], [8.429, 5.188, 20.841], [10.272, 9.032, 22.92], [8.522, 9.354, 24.736], [5.022, 6.544, 24.686], [3.274, 5.251, 24.312], [10.27, 1.254, 22.725], [3.275, 0.001, 24.312], [1.52, 6.546, 24.679], [7.929, 1.584, 16.762], [1.519, 1.297, 24.682], [10.325, 1.073, 20.586], [10.095, 6.418, 20.593], [0.964, 10.318, 16.956], [6.773, 0.002, 24.312], [3.275, 3.782, 22.921], [8.521, 2.666, 23.21], [10.223, 10.134, 19.057], [6.769, 3.783, 22.922], [3.274, 1.255, 22.73], [5.023, 9.352, 24.739], [5.062, 3.643, 19.418], [6.767, 6.505, 22.73], [8.476, 7.707, 21.096], [6.77, 9.033, 22.92], [8.571, 10.448, 20.854], [10.272, 6.504, 22.726], [8.521, 7.917, 23.21], [6.771, 5.251, 24.314], [3.071, 1.091, 20.62], [8.63, 2.484, 21.057], [8.312, 8.995, 19.392], [5.043, 5.046, 20.939], [5.104, 8.94, 18.349], [1.526, 4.104, 24.736], [3.274, 6.505, 22.728], [5.026, 1.295, 24.688], [3.678, 7.4, 18.806], [8.524, 6.543, 24.68], [8.565, 3.823, 19.345], [6.699, 6.33, 20.562], [10.274, 3.78, 22.921], [5.023, 7.915, 23.211], [1.524, 2.666, 23.208], [10.274, 5.252, 24.309], [10.404, 4.957, 19.27], [6.935, 1.161, 20.636], [9.171, 10.069, 15.062], [5.022, 2.664, 23.212], [6.771, 1.257, 22.728], [6.655, 6.676, 12.466], [8.377, 4.965, 13.363], [9.822, 2.074, 18.749], [8.429, 9.791, 17.499], [3.348, 9.182, 16.824], [2.458, 10.119, 15.555], [6.873, 2.49, 19.158], [5.62, 9.057, 12.944], [8.576, 6.471, 12.233], [1.502, 2.354, 21.04], [9.659, 1.377, 14.035], [4.956, 3.168, 17.247], [1.673, 9.004, 18.808], [10.209, 6.915, 13.2], [6.998, 3.542, 16.356], [9.5, 7.18, 15.879], [1.435, 7.265, 17.537], [3.569, 2.064, 18.867], [3.639, 10.304, 14.066], [9.982, 8.295, 14.502], [1.345, 4.92, 16.771], [6.667, 4.888, 19.003], [2.86, 5.874, 17.452], [4.14, 5.922, 16.281], [9.75, 0.761, 17.285], [6.73, 7.666, 19.059], [6.102, 0.595, 14.512]]}, "structure_after_r2SCAN": {"cell_angstrom": [10.5, 10.5, 30.0], "elements": "O Si O Si O O O Si O O Si Si O O Si Si O Si O Si O O O O O O Si O O Si Si O Si O O O O O O O O O Si O Si Si Si Si O O O O O O O O Si Si O O O O Si Si O O Si O O O O Si O O Hf O Hf O O O O O O O Hf Hf O Hf O O O O O O O O O O O Hf O Hf O O O Hf Hf O Hf O Hf O O O O Hf O O O O O Hf Hf Hf O Hf O Hf O O O O O Hf Hf O Hf Hf Hf O Hf O Hf O O O O O O Ta O O Ta O Ta O Ce O Ce O O O O Ta O O Ta O Ta O O", "tags": "100110101110011100010110001110011100100000011001011110001000101100111110121121111111111222122111222222212111222122212121222111112221211222211122111111111111111111111111111", "positions_angstrom": [[5.087, 0.885, 12.11], [8.084, 5.656, 6.684], [2.458, 1.23, 7.881], [1.084, 1.358, 12.161], [4.007, 6.022, 9.982], [4.621, 7.228, 5.59], [2.444, 3.094, 9.924], [8.967, 0.831, 7.269], [8.426, 0.351, 12.881], [5.631, 8.074, 10.464], [2.972, 3.418, 11.415], [7.81, 8.662, 6.886], [7.625, 8.585, 8.519], [9.026, 5.016, 10.79], [3.059, 6.294, 11.281], [6.536, 9.117, 9.622], [8.011, 5.58, 8.313], [2.859, 3.557, 5.852], [8.404, 7.239, 6.358], [4.18, 1.246, 17.348], [5.014, 1.647, 7.327], [5.309, 0.065, 17.349], [0.874, 0.275, 13.4], [6.356, 9.006, 6.254], [0.539, 3.223, 8.049], [4.599, 8.04, 8.053], [5.665, 2.228, 11.393], [7.008, 2.757, 12.104], [3.995, 7.096, 12.319], [5.016, 5.669, 6.004], [3.93, 6.607, 8.479], [7.305, 9.916, 10.804], [1.233, 7.392, 9.295], [2.512, 4.894, 11.871], [9.648, 1.973, 6.32], [4.716, 5.544, 7.582], [1.063, 0.788, 10.63], [10.43, 6.488, 9.037], [6.643, 5.344, 5.92], [5.637, 10.237, 8.843], [2.336, 6.854, 8.237], [2.965, 3.714, 7.463], [6.07, 1.26, 8.474], [10.312, 2.285, 12.621], [5.496, 7.645, 12.035], [10.417, 3.417, 6.53], [4.815, 8.59, 6.524], [5.09, -0.115, 13.387], [9.85, 0.458, 8.563], [10.372, 1.45, 15.838], [8.387, 7.279, 10.483], [2.41, 2.24, 12.364], [1.793, 7.18, 10.808], [3.967, 4.629, 5.257], [7.546, 1.38, 7.827], [0.984, 8.976, 9.129], [8.477, 9.62, 11.854], [3.644, 0.997, 6.739], [3.87, 9.921, 6.308], [9.304, 4.615, 6.3], [4.568, 3.394, 11.526], [1.226, 3.705, 5.548], [8.953, 6.069, 9.542], [7.422, 3.485, 13.455], [8.76, 9.914, 6.481], [3.258, 1.998, 5.492], [0.163, 10.221, 9.762], [6.203, 3.761, 14.504], [5.978, 2.109, 9.824], [8.334, 2.536, 14.44], [9.811, 9.572, 10.97], [2.073, 2.758, 8.415], [3.032, 0.961, 16.276], [3.293, 8.454, 22.876], [10.258, 5.486, 17.282], [9.754, 6.97, 18.837], [1.541, 7.34, 23.162], [3.366, 4.382, 19.043], [6.089, 8.275, 16.545], [3.593, 9.477, 19.367], [8.524, 8.341, 12.905], [1.25, 8.424, 14.716], [5.035, 7.091, 21.064], [1.484, 9.802, 20.701], [6.903, 9.958, 16.056], [3.526, 5.89, 20.545], [8.729, 4.083, 17.292], [10.292, -0.573, 24.265], [8.54, 3.524, 24.691], [5.039, 3.524, 24.698], [1.573, 6.708, 20.784], [8.543, 0.718, 24.64], [1.543, 8.778, 24.688], [5.02, 1.649, 20.994], [6.401, 9.548, 19.552], [8.446, 4.665, 20.77], [10.29, 8.454, 22.875], [8.54, 8.776, 24.69], [5.04, 5.967, 24.641], [3.292, 4.674, 24.267], [10.288, 0.677, 22.68], [3.293, -0.577, 24.267], [1.538, 5.968, 24.634], [7.912, 1.189, 16.704], [1.537, 0.72, 24.637], [10.326, 0.554, 20.533], [10.112, 5.904, 20.533], [0.968, 9.878, 16.907], [6.791, -0.575, 24.267], [3.294, 3.204, 22.876], [8.539, 2.089, 23.165], [10.226, 9.637, 18.991], [6.787, 3.205, 22.877], [3.293, 0.677, 22.685], [5.042, 8.775, 24.694], [5.081, 3.129, 19.402], [6.786, 5.928, 22.685], [8.475, 7.175, 21.042], [6.788, 8.456, 22.875], [8.582, 9.92, 20.801], [10.291, 5.926, 22.68], [8.54, 7.34, 23.164], [6.79, 4.673, 24.269], [3.087, 0.551, 20.583], [8.655, 1.952, 21.019], [8.306, 8.488, 19.343], [5.063, 4.527, 20.895], [5.126, 8.453, 18.25], [1.544, 3.526, 24.69], [3.292, 5.927, 22.683], [5.044, 0.718, 24.643], [3.696, 6.896, 18.738], [8.542, 5.965, 24.634], [8.586, 3.313, 19.28], [6.716, 5.81, 20.49], [10.292, 3.202, 22.875], [5.041, 7.337, 23.166], [1.543, 2.088, 23.163], [10.292, 4.674, 24.264], [10.433, 4.471, 19.206], [6.941, 0.636, 20.591], [9.16, 9.764, 15.14], [5.04, 2.087, 23.167], [6.79, 0.679, 22.683], [6.607, 6.543, 12.403], [8.303, 4.794, 13.328], [9.817, 1.585, 18.716], [8.35, 9.399, 17.512], [3.37, 8.722, 16.724], [2.488, 9.735, 15.517], [6.887, 1.989, 19.141], [5.714, 8.952, 12.967], [8.52, 6.297, 12.185], [1.523, 1.813, 20.996], [9.676, 1.157, 14.061], [4.957, 2.693, 17.238], [1.671, 8.506, 18.752], [10.184, 6.649, 13.161], [6.958, 3.148, 16.322], [9.566, 6.837, 15.863], [1.462, 6.782, 17.477], [3.59, 1.561, 18.862], [3.617, 10.046, 14.01], [9.974, 7.982, 14.476], [1.345, 4.448, 16.709], [6.669, 4.383, 18.929], [2.878, 5.369, 17.4], [4.146, 5.422, 16.222], [9.745, 0.286, 17.234], [6.741, 7.154, 18.982], [6.017, 0.463, 14.582]]}, "run_times": ["melt and quench of 2 cells with the learned potential PET-MAD, 64 runs (171 atoms): 2,213 to 5,624 s each on 4 vCPUs (AMD EPYC, Intel Xeon).", "r²SCAN relaxation, 128 runs (171 atoms): 453 to 12,162 s each on 16 vCPUs (AMD EPYC, Intel Xeon).", "HSE06 single point, 4 runs (171 atoms): 829 to 1,451 s each on 16 vCPUs (Intel Xeon)."]}